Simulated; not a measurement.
{"formula": "MnSe2O5", "space_group": "C2/c", "property": "Bader charges", "method": {"name": "r²SCAN+U (U = 1.7 eV on Mn), with Bader's analysis of the density", "program": "our DFT code", "known_error": "In our tests on over 100 crystals, our DFT code's and VASP's mean charges of an element differed by 0.01 e in the median, and by about 0.3 e at most, in perchlorates, where our DFT code's match a calculation with all the electrons."}, "notes": ["Sites are numbered by element in the order of the structure's list, and are given only where an element's atoms differ by 0.05 e or more.", "A Bader charge is not an oxidation state: in a salt it's usually smaller, and in an alloy it also counts how the atoms share the space.", "Our own script averages the atoms' charges, and gives any maximum of the density on a bond between two like atoms of a non-metal or metalloid to those atoms.", "The remaining notes are on the crystal's structure and ground state.", "In our tests on oxides of divalent Mn or Ni, the gap in r²SCAN with a U was mostly too narrow, by up to 1.8 eV.", "r²SCAN+U can choose the wrong magnetic order, or give one to a crystal that really has none."], "structure": {"cell": {"a": 8.038, "b": 10.952, "c": 5.881, "beta": 118.3}, "sites": [["Mn", "4e", 0, 0.0814, 0.25], ["Se", "8f", 0.1491, 0.3576, 0.1217], ["O", "4e", 0, 0.4203, 0.25], ["O", "8f", 0.154, 0.0664, 0.6713], ["O", "8f", 0.1901, 0.2146, 0.2283]], "relaxed_in": "r²SCAN+U (U = 1.7 eV on Mn)", "starting_structure": "a calculated one from the Materials Project"}, "values": {"mean_charges_e": {"Mn": 1.62, "Se": 2.08, "O": -1.16}, "charges_of_unlike_sites_e": {"O1": -1.08, "O2": -1.2, "O3": -1.16}, "mean_basin_volumes_Å3": {"Mn": 10.2, "Se": 15.1, "O": 14.7}}, "ground_state": {"method": "r²SCAN+U", "program": "our DFT code", "energy_above_hull_meV_per_atom": 0, "magnetic_order": "antiferromagnetic"}, "run_times": {"this_property": ["Our DFT code, r²SCAN+U single point with Bader charges (32 atoms, 90 k-points, spin-polarised): 88 s on 16 vCPUs (AMD EPYC)."]}}